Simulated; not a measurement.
{"formula": "RaCuCmS3", "space_group": "Cmcm", "property": "band gap", "method": {"name": "HSE06, without phonons or spin–orbit coupling, but for the values that name the coupling", "program": "dft", "known_error": "We have no test on such magnets, and in our tests on four magnetic dioxides of actinides HSE06 missed the measured gap by 0.3 eV on average."}, "notes": ["Whether the gap is direct is judged in the zone of the magnetic cell, which is twice as large as the crystal's primitive cell and folds its bands.", "That is with the moments along c, and is only an estimate, since a magnet's band edges may be other states in the two methods.", "The remaining notes are on the crystal's structure and ground state.", "Nearly all the compounds of Cm and Ra from which the hull is built are copies of like elements' compounds, so a missing competing phase is likelier than usual.", "r²SCAN+rVV10 can choose the wrong magnetic order, or give one to a crystal that really has none."], "values": {"band_gap_eV": 2.2, "gap_type": "indirect", "least_direct_gap_eV": 2.41, "band_gap_with_spin_orbit_eV": 2.14}, "structure": {"cell": {"a": 4.073, "b": 13.756, "c": 10.397}, "sites": [["Ra", "4c", 0, 0.2581, 0.25], ["Cu", "4c", 0, 0.5348, 0.25], ["Cm", "4a", 0, 0, 0], ["S", "4c", 0, 0.939, 0.25], ["S", "8f", 0, 0.3687, 0.5652]], "relaxed_in": "r²SCAN+rVV10", "starting_structure": "a guess, made by putting other elements into another crystal's structure, with its cell estimated from like compounds, by learned potentials and a fit to DFT's volumes"}, "ground_state": {"method": "r²SCAN+rVV10", "program": "dft", "energy_above_hull_meV_per_atom": 0, "band_gap_eV": 1.51, "band_gap_with_spin_orbit_eV": 1.45, "magnetic_order": "antiferromagnetic"}, "notes_on_the_results": {"notes": ["The gap with spin–orbit coupling is HSE06's, less the 0.06 eV that the coupling takes from the gap in r²SCAN+rVV10 on this structure."]}, "run_times": {"this_property": ["HSE06 single point (24 atoms, 8 k-points, spin-polarised): 4.0 min on 32 vCPUs (Intel Xeon)."]}}